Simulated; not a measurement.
{"material": "HfO2 with Bi on 12.5% of the cation sites and compensating vacancies on 3.12% of the O sites, stress-free", "series": ["HfO2 with 4 X on cation sites and 2 anion vacancies, in a cell of 32 formula units, stress-free: the element X changes", "Fluorite oxides with 4 Bi on cation sites and 2 anion vacancies, in a cell of 32 formula units, stress-free: the host changes", "HfO2 with 2n Bi on cation sites and n anion vacancies, in a cell of 32 formula units, stress-free: the number n changes"], "method": "Plane-wave PAW DFT in our DFT code, with static nuclei, in a neutral periodic cell of 32 formula units, Hf28Bi4O62. Structures were searched with the learned potential PET-MAD, which also proposed the steps, and relaxed on r²SCAN+rVV10's forces at the k-point (¼, ¼, ¼). Values in r²SCAN, PBEsol and LDA are each relaxed again in that functional, on its own lattice, and HSE06's are single points on the r²SCAN+rVV10 structures. Energies, gaps and charges are taken on four k-points that include Γ, after a search for lower electronic states, which also tries spin in the main method, and in the others if the gap is narrow. A gap is between the last filled and the first empty level there, a defect's included. The smooth cutoff is centred at 570 eV, or 510 eV in HSE06. The cell's edges are free and its angles held, but for the monoclinic phase's own. The polar phase's long axis is a, its polar and spacer layers alternate along b, and its polar axis is c. Space groups are those of the pure oxides. Each phase was tested for a plateau by relaxing its atoms further, towards 0.001 eV/Å, and then its cell if they moved, and any fall of over 0.5 meV per formula unit was kept. The cations are in one fixed quasi-random arrangement. Coordinations are Hoppe's effective ones, with their weighted bond lengths. PET-MAD tried each compensating vacancy or guest anion on each site in turn, separately in each stress-free phase. With several such vacancies that reaches only a few of their arrangements, so a phase's lowest one may lie several to tens of meV per formula unit under the one that is given. The search for the tetragonal phase leans against forms in which Hf and Zr lose their eighth bond, and of two searches for a sevenfold phase, one that keeps it whole is preferred to one that half collapses. Two cells' levels are lined up by the mean electrostatic potential at their O atoms. There is no vibrational, surface or interface energy.", "known_errors": ["The checks against measurements give mean differences, for r²SCAN+rVV10 unless another method is named. Our marks were set beforehand. A value's is in brackets, and changes between compositions or stresses have to be within 50% of their size, with 80% going the right way.", "The polar phase's lattice constants, against measured ones of HfO2 with Ce, Y or Zr and of ZrO2: 0.6% off on 16 values (mark 1%). This met our marks.", "The HSE06 gap, against a film of Hf0.5Zr0.5O2: 6% too high on 1 value (mark 10%). This met our marks.", "The tetragonal phase's energy over the monoclinic's at 0 K, against the heats of that change in hot HfO2 and ZrO2: 28% too high on 2 values (mark 30%); the change is 98% off. This missed our marks.", "Whether the dopants with which one lab found a high remanent polarisation (Y, La, Sr, Ba, Nd, Sm and Er) favour polar over monoclinic HfO2, at 6.25%, more than those with a low one (Al, Ga, In, Mg, Co and Ni): 42 of 42 pairs go the right way. This met our marks. The order within either group wasn't tested.", "Which way HfO2's phases move with more Y, Sr, Ba, Mg or Ce, against experiment: 5 of 6 go the right way. This met our marks. The wrong one is Mg's.", "Other dopants weren't checked, nor the effects of vacancies or strain.", "VASP's r²SCAN+rVV10 differs by 6% on 23 energies (of 36 meV per formula unit on average).", "In undoped crystals, on 33 energies (of 47 meV per formula unit on average), the differences from the RPA are 6% for r²SCAN+rVV10, 33% for r²SCAN, 13% for PBEsol, 35% for LDA and 50% for HSE06.", "A doped cell's stress-free phases are searched twice, the second time harder. So a lower form may remain.", "Another quasi-random arrangement of the dopants changed 84 energies between phases by 24% on average, and 28 meV per formula unit at most."], "doubts": ["Some of these results are doubtful; see the notes after them."], "energy_over_the_polar_phase_meV_per_formula_unit": {"monoclinic (P2₁/c)": {"r²SCAN+rVV10": -10.4, "r²SCAN": -28.1, "PBEsol": -26.3, "LDA": -13.3, "HSE06": -42.2, "methods_agree_on_the_sign": "yes"}, "antipolar orthorhombic (Pbca)": {"r²SCAN+rVV10": -0.6, "r²SCAN": 4.6, "PBEsol": 0.5, "LDA": -3.0, "HSE06": 7.2, "methods_agree_on_the_sign": "no"}, "tetragonal (P4₂/nmc)": {"r²SCAN+rVV10": -0.5, "r²SCAN": 5.5, "PBEsol": -2.7, "LDA": -13.1, "HSE06": 2.6, "methods_agree_on_the_sign": "no"}, "non-polar orthorhombic (Pbcn)": {"r²SCAN+rVV10": 36.4, "r²SCAN": 2.1, "PBEsol": 34.8, "LDA": 78.4, "HSE06": -17.0, "methods_agree_on_the_sign": "no"}}, "lowest_of_these": {"r²SCAN+rVV10": "monoclinic", "r²SCAN": "monoclinic", "PBEsol": "monoclinic", "LDA": "monoclinic or tetragonal (within 2 meV)", "HSE06": "monoclinic"}, "r²SCAN+rVV10_over_the_polar_phase_in_two_other_quasi_random_arrangements_searched_once_meV_per_formula_unit": [{"monoclinic": -14.4, "antipolar": -11.5, "tetragonal": -4.5, "Pbcn": 52.5}, {"monoclinic": -40.3, "antipolar": -19.7, "tetragonal": 2.9, "Pbcn": 35.9}], "changes": {"from": "HfO2, stress-free", "the monoclinic (P2₁/c) phase's energy over the polar phase's, in meV per formula unit": {"r²SCAN+rVV10": 33.8, "r²SCAN": 33.6, "PBEsol": 34.5, "LDA": 36.3, "HSE06": 27.1, "methods_agree_on_the_sign": "yes"}, "the antipolar orthorhombic (Pbca) phase's energy over the polar phase's, in meV per formula unit": {"r²SCAN+rVV10": 19.2, "r²SCAN": 20.6, "PBEsol": 17.2, "LDA": 15.6, "HSE06": 20.6, "methods_agree_on_the_sign": "yes"}, "the tetragonal (P4₂/nmc) phase's energy over the polar phase's, in meV per formula unit": {"r²SCAN+rVV10": -81.8, "r²SCAN": -77.2, "PBEsol": -78.0, "LDA": -81.4, "HSE06": -74.6, "methods_agree_on_the_sign": "yes"}, "the non-polar orthorhombic (Pbcn) phase's energy over the polar phase's, in meV per formula unit": {"r²SCAN+rVV10": -29.5, "r²SCAN": -18.3, "PBEsol": -27.8, "LDA": -44.6, "HSE06": -12.9, "methods_agree_on_the_sign": "yes"}, "the polar phase's gap, in eV": {"r²SCAN+rVV10": -2.05, "r²SCAN": -1.95, "PBEsol": -1.83, "LDA": -1.91, "HSE06": -2.46, "methods_agree_on_the_sign": "yes"}, "the polar phase's last filled and first empty levels, in eV": {"HSE06": [1.01, -1.45]}}, "phases": {"polar orthorhombic (Pca2₁)": {"search": "PET-MAD relaxed 195 starts, of which 178 kept this phase, and r²SCAN+rVV10 refined 8.", "r²SCAN+rVV10": {"a_b_c_A": [5.315, 5.073, 5.101], "volume_per_cation_site_A3": 34.38, "by_element": {"Bi": {"coordination": 5.6, "bond_A": 2.285, "bader_charge_e": 1.97}, "Hf": {"coordination": 6.4, "bond_A": 2.121, "bader_charge_e": 2.72}, "O": {"coordination": 3.2, "bond_A": 2.131, "bader_charge_e": -1.36}}, "mean_anion_shifts_from_fluorite_A": {"tetragonal_along_a": 0.382, "polar_along_c": 0.248, "antipolar_along_c": 0.281}, "rms_shift_from_the_pure_phase_A": 0.18}, "r²SCAN": {"a_b_c_A": [5.338, 5.086, 5.118]}, "PBEsol": {"a_b_c_A": [5.311, 5.074, 5.101]}, "LDA": {"a_b_c_A": [5.257, 5.032, 5.055]}, "gap_eV": {"r²SCAN+rVV10": 2.93, "r²SCAN": 3.03, "PBEsol": 2.55, "LDA": 2.46, "HSE06": 3.68}, "lowest_sites_found": [{"what": "anion vacancy", "bonded_sites": ["Bi", "Hf", "Hf"], "nearest_dopant_A": 2.0, "nearest_vacancy_A": 5.3}, {"what": "anion vacancy", "bonded_sites": ["Bi", "Bi", "Hf", "Hf"], "nearest_dopant_A": 2.1, "nearest_vacancy_A": 5.3}]}, "monoclinic (P2₁/c)": {"search": "PET-MAD relaxed 171 starts, of which 171 kept this phase, and r²SCAN+rVV10 refined 14.", "r²SCAN+rVV10": {"a_b_c_A": [5.389, 5.191, 5.163], "angles_deg": [90.0, 90.0, 98.8], "volume_per_cation_site_A3": 35.68, "by_element": {"Bi": {"coordination": 5.2, "bond_A": 2.254, "bader_charge_e": 1.97}, "Hf": {"coordination": 6.4, "bond_A": 2.118, "bader_charge_e": 2.72}, "O": {"coordination": 3.3, "bond_A": 2.129, "bader_charge_e": -1.35}}}, "r²SCAN": {"a_b_c_A": [5.406, 5.208, 5.177], "angles_deg": [90.0, 90.0, 98.9]}, "PBEsol": {"a_b_c_A": [5.382, 5.193, 5.177], "angles_deg": [90.0, 90.0, 99.2]}, "LDA": {"a_b_c_A": [5.332, 5.148, 5.136], "angles_deg": [90.0, 90.0, 99.3]}, "gap_eV": {"r²SCAN+rVV10": 2.91, "r²SCAN": 2.98, "PBEsol": 2.49, "LDA": 2.43, "HSE06": 3.63}, "last_filled_and_first_empty_levels'_shifts_from_the_polar_phase_eV": {"HSE06": [0.18, 0.14]}, "lowest_sites_found": [{"what": "anion vacancy", "bonded_sites": ["Bi", "Bi", "Hf", "Hf"], "nearest_dopant_A": 2.2, "nearest_vacancy_A": 2.7}, {"what": "anion vacancy", "bonded_sites": ["Bi", "Bi", "Hf", "Hf"], "nearest_dopant_A": 2.2, "nearest_vacancy_A": 2.7}]}, "antipolar orthorhombic (Pbca)": {"search": "PET-MAD relaxed 171 starts, of which 167 kept this phase, and r²SCAN+rVV10 refined 18.", "r²SCAN+rVV10": {"a_b_c_A": [5.253, 5.071, 5.116], "volume_per_cation_site_A3": 34.07, "by_element": {"Bi": {"coordination": 5.6, "bond_A": 2.283, "bader_charge_e": 1.97}, "Hf": {"coordination": 6.6, "bond_A": 2.128, "bader_charge_e": 2.72}, "O": {"coordination": 3.3, "bond_A": 2.137, "bader_charge_e": -1.36}}}, "r²SCAN": {"a_b_c_A": [5.266, 5.087, 5.133]}, "PBEsol": {"a_b_c_A": [5.252, 5.073, 5.117]}, "LDA": {"a_b_c_A": [5.206, 5.031, 5.073]}, "gap_eV": {"r²SCAN+rVV10": 2.97, "r²SCAN": 3.08, "PBEsol": 2.65, "LDA": 2.64, "HSE06": 3.71}, "last_filled_and_first_empty_levels'_shifts_from_the_polar_phase_eV": {"HSE06": [0.14, 0.17]}, "lowest_sites_found": [{"what": "anion vacancy", "bonded_sites": ["Bi", "Bi", "Hf", "Hf"], "nearest_dopant_A": 2.2, "nearest_vacancy_A": 2.6}, {"what": "anion vacancy", "bonded_sites": ["Bi", "Bi", "Hf", "Hf"], "nearest_dopant_A": 2.2, "nearest_vacancy_A": 2.6}]}, "tetragonal (P4₂/nmc)": {"search": "PET-MAD relaxed 259 starts, of which 202 kept this phase, and r²SCAN+rVV10 refined 16.", "r²SCAN+rVV10": {"a_b_c_A": [5.197, 5.113, 5.109], "volume_per_cation_site_A3": 33.94, "by_element": {"Bi": {"coordination": 5.8, "bond_A": 2.309, "bader_charge_e": 1.98}, "Hf": {"coordination": 6.6, "bond_A": 2.133, "bader_charge_e": 2.73}, "O": {"coordination": 3.3, "bond_A": 2.144, "bader_charge_e": -1.36}}, "rms_shift_from_the_pure_phase_A": 0.32, "share_of_Hf_and_Zr_with_eight_bonds_of_those_that_vacancies_allow": 0.43}, "r²SCAN": {"a_b_c_A": [5.22, 5.126, 5.123]}, "PBEsol": {"a_b_c_A": [5.19, 5.113, 5.11]}, "LDA": {"a_b_c_A": [5.143, 5.07, 5.052]}, "gap_eV": {"r²SCAN+rVV10": 3.71, "r²SCAN": 3.74, "PBEsol": 3.26, "LDA": 3.26, "HSE06": 4.5}, "last_filled_and_first_empty_levels'_shifts_from_the_polar_phase_eV": {"HSE06": [-0.35, 0.47]}, "lowest_sites_found": [{"what": "anion vacancy", "bonded_sites": ["Bi", "Hf", "Hf", "Hf"], "nearest_dopant_A": 2.1, "nearest_vacancy_A": 6.5}, {"what": "anion vacancy", "bonded_sites": ["Bi", "Bi", "Hf", "Hf"], "nearest_dopant_A": 2.1, "nearest_vacancy_A": 6.5}]}, "non-polar orthorhombic (Pbcn)": {"search": "PET-MAD relaxed 203 starts, of which 163 kept this phase, and r²SCAN+rVV10 refined 10.", "r²SCAN+rVV10": {"a_b_c_A": [5.698, 4.964, 5.229], "volume_per_cation_site_A3": 36.97, "by_element": {"Bi": {"coordination": 5.1, "bond_A": 2.267, "bader_charge_e": 1.97}, "Hf": {"coordination": 5.7, "bond_A": 2.078, "bader_charge_e": 2.73}, "O": {"coordination": 2.8, "bond_A": 2.09, "bader_charge_e": -1.36}}}, "r²SCAN": {"a_b_c_A": [5.741, 4.962, 5.254]}, "PBEsol": {"a_b_c_A": [5.704, 4.966, 5.229]}, "LDA": {"a_b_c_A": [5.594, 4.956, 5.163]}, "gap_eV": {"r²SCAN+rVV10": 3.2, "r²SCAN": 3.25, "PBEsol": 2.82, "LDA": 2.82, "HSE06": 3.95}, "last_filled_and_first_empty_levels'_shifts_from_the_polar_phase_eV": {"HSE06": [-0.13, 0.14]}, "lowest_sites_found": [{"what": "anion vacancy", "bonded_sites": ["Bi", "Bi", "Hf"], "nearest_dopant_A": 2.0, "nearest_vacancy_A": 7.0}, {"what": "anion vacancy", "bonded_sites": ["Bi", "Hf", "Hf"], "nearest_dopant_A": 2.0, "nearest_vacancy_A": 7.0}]}}, "r²SCAN+rVV10_structure_of_the_polar_phase": {"cell_A": [[10.63, 0.0, 0.0], [0.0, 10.146, 0.0], [0.0, 0.0, 10.202]], "fractional_positions": {"Bi": "0.0117 0.0041 0.0053; 0.2362 0.5012 0.2499; 0.5171 0.5054 0.5088; 0.4874 0.7465 0.7429", "Hf": "0.0141 0.0135 0.4935; 0.9790 0.2496 0.2532; 0.9789 0.2414 0.7510; 0.0090 0.5120 0.9997; 0.0235 0.5063 0.5018; 0.9816 0.7408 0.2472; 0.9856 0.7543 0.7581; 0.2346 0.0166 0.2465; 0.2331 0.0078 0.7398; 0.2613 0.2318 0.9823; 0.2668 0.2368 0.4970; 0.2262 0.4913 0.7629; 0.2673 0.7410 0.9949; 0.2609 0.7576 0.4866; 0.5162 0.0076 0.0024; 0.5184 0.0081 0.4999; 0.5006 0.2355 0.2552; 0.4835 0.2371 0.7531; 0.5123 0.5090 0.9957; 0.4869 0.7447 0.2482; 0.7379 0.0056 0.2532; 0.7329 0.0134 0.7503; 0.7628 0.2428 0.0063; 0.7688 0.2426 0.5009; 0.7310 0.5154 0.2508; 0.7371 0.4979 0.7637; 0.7600 0.7391 0.9978; 0.7772 0.7431 0.5011", "O": "0.1465 0.1652 0.1306; 0.1131 0.1483 0.3713; 0.1334 0.1412 0.6169; 0.1283 0.1580 0.8580; 0.0464 0.4165 0.1797; 0.1769 0.4000 0.4340; 0.0640 0.4072 0.6837; 0.1778 0.4083 0.9470; 0.1285 0.6555 0.1166; 0.1116 0.6444 0.3727; 0.1941 0.6160 0.6123; 0.1099 0.6361 0.8655; 0.0712 0.9112 0.1922; 0.1810 0.9194 0.4207; 0.0688 0.9054 0.6647; 0.1846 0.8953 0.9035; 0.3869 0.1375 0.1216; 0.3691 0.1029 0.3704; 0.3858 0.1113 0.6201; 0.3663 0.0973 0.8706; 0.4173 0.3395 0.4037; 0.3226 0.3450 0.6707; 0.4207 0.3423 0.9283; 0.3951 0.6253 0.1112; 0.3580 0.6307 0.3659; 0.3584 0.5990 0.8685; 0.3220 0.8602 0.1622; 0.4351 0.8465 0.4270; 0.3142 0.8499 0.6581; 0.4345 0.8422 0.9239; 0.6374 0.1398 0.1280; 0.6195 0.1411 0.3782; 0.6361 0.1547 0.6272; 0.6090 0.1458 0.8812; 0.5470 0.4094 0.1746; 0.6733 0.4012 0.4208; 0.5680 0.4071 0.7056; 0.6792 0.4083 0.9411; 0.6339 0.6426 0.1260; 0.6210 0.6539 0.3715; 0.6777 0.6220 0.6218; 0.6202 0.6409 0.8799; 0.5681 0.9137 0.1805; 0.6861 0.9104 0.4331; 0.5679 0.9287 0.6799; 0.6800 0.9121 0.9291; 0.8773 0.1170 0.1349; 0.8650 0.1090 0.3783; 0.8851 0.1079 0.6243; 0.8525 0.1215 0.8688; 0.8059 0.3450 0.1839; 0.9291 0.3453 0.4302; 0.8212 0.3477 0.6704; 0.9275 0.3449 0.9265; 0.8783 0.6091 0.1224; 0.8651 0.6047 0.3728; 0.9254 0.6324 0.6162; 0.8639 0.6043 0.8725; 0.8181 0.8443 0.1747; 0.9342 0.8456 0.4207; 0.8162 0.8474 0.6816; 0.9223 0.8293 0.9297"}}, "notes_on_the_results": {"doubts": ["The cell that is listed as tetragonal is so only on average. It has distorted with the cell's own period, and only 43% of the Hf and Zr that could have eight bonds keep them. An undistorted tetragonal phase would lie higher."]}, "run_times": ["one phase's search with PET-MAD, and its r²SCAN+rVV10 relaxations in our DFT code, 20 runs (94 atoms): 807 to 6,033 s each on 8 vCPUs (AMD EPYC, Intel Xeon).", "tighter r²SCAN+rVV10 relaxations of the phases in our DFT code, 15 runs (94 atoms): 73 to 359 s each on 8 vCPUs (AMD EPYC, Intel Xeon).", "r²SCAN+rVV10 single points in our DFT code, with a search for lower electronic states and Bader charges (94 atoms): 2,299 s on 16 vCPUs (AMD EPYC 9755).", "the phases, bands and saddle relaxed again in r²SCAN, in our DFT code, with steps from PET-MAD (94 atoms): 5,202 s on 8 vCPUs (AMD EPYC).", "tighter r²SCAN relaxations of the phases in our DFT code (94 atoms): 613 s on 8 vCPUs (Intel Xeon).", "r²SCAN single points in our DFT code, with a search for lower electronic states (94 atoms): 776 s on 16 vCPUs (Intel Xeon).", "the phases, bands and saddle relaxed again in PBEsol, in our DFT code, with steps from PET-MAD (94 atoms): 2,953 s on 8 vCPUs (Intel Xeon).", "tighter PBEsol relaxations of the phases in our DFT code (94 atoms): 464 s on 8 vCPUs (Intel Xeon).", "PBEsol single points in our DFT code, with a search for lower electronic states (94 atoms): 199 s on 16 vCPUs (AMD EPYC 9755).", "the phases, bands and saddle relaxed again in LDA, in our DFT code, with steps from PET-MAD (94 atoms): 2,322 s on 8 vCPUs (AMD EPYC).", "tighter LDA relaxations of the phases in our DFT code (94 atoms): 295 s on 8 vCPUs (AMD EPYC).", "LDA single points in our DFT code, with a search for lower electronic states (94 atoms): 416 s on 16 vCPUs (Intel Xeon).", "HSE06 single points in our DFT code, with a search for lower electronic states (94 atoms): 82 s on one H100.", "r²SCAN+rVV10 single points in our DFT code, with a search for lower electronic states, 2 runs (94 atoms): 230 to 338 s each on 16 vCPUs (Intel Xeon, Intel Xeon 6975P-C)."]}